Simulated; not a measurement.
{"formula": "B4C", "space_group": "Cm", "property": "point defect", "of": {"defect": "N on C's site", "site": ["C", "2a", 0.5729, 0, 0.9234]}, "method": {"name": "DD-RSH-CAM supercell at one k-point, with the atoms relaxed from where r²SCAN left them after a search in PBEsol, and corrected for its size, with r²SCAN's changes of energy in a larger supercell of 315 atoms", "program": "VASP 6.6.1, with our DFT code for the band gap and the permittivities, and pydefect 0.10.1 for the correction", "known_error": "Seventeen donors' levels were 0.19 eV from measured ones on average, but the six deeper than 0.1 eV were 0.4 off and the worst 1.7; those tests had no larger supercell and no relaxation in the hybrid."}, "notes": ["Only the nearest neighbours are listed, so longer bonds may be left out. An element's sites are numbered in the order in which the structure lists them.", "The remaining notes are on the crystal's structure and ground state.", "The gap in r²SCAN is typically 20 to 30% too narrow, by our tests."], "values": {"host_band_gap_eV": 4.03, "stable_charges": [1, -1], "transition_levels": [{"charges": "+1/-1", "above_valence_band_eV": 2.82, "below_conduction_band_eV": 1.21}]}, "structure": {"cell": {"a": 8.753, "b": 5.594, "c": 5.045, "beta": 118.8}, "sites": [["B", "2a", 0, 0, 0], ["B", "2a", 0.1853, 0, 0.6569], ["B", "2a", 0.3835, 0, 0.6313], ["B", "2a", 0.694, 0, 0.8085], ["B", "4b", 0.0249, 0.1625, 0.324], ["B", "4b", 0.1327, 0.2567, 0.1186], ["B", "4b", 0.251, 0.2543, 0.5142], ["B", "4b", 0.3567, 0.161, 0.3041], ["C", "2a", 0.1965, 0, 0.9945], ["C", "2a", 0.5729, 0, 0.9234], ["C", "2a", 0.8176, 0, 0.701]], "relaxed_in": "r²SCAN", "starting_structure": "a calculated one from the Alexandria database"}, "ground_state": {"method": "r²SCAN", "program": "our DFT code", "energy_above_hull_meV_per_atom": 0, "magnetic_order": "none"}, "notes_on_the_results": {"notes": ["Charges from +1 to −1 were calculated, in a supercell of 120 atoms whose images lie 10.1 Å apart. There, at one mean-value k-point, away from Γ, VASP relaxed 48 defect structures with PBEsol, and then, with r²SCAN, the best at each charge that the defect held. A relaxation stops, often at its first step in the second functional, once it is predicted to gain under 4 meV more in the first or 8 meV in the second, and that gain is counted. One that runs out of steps may have up to 50 meV left. The size correction (after Kumagai and Oba) uses a static permittivity of 7.3 to 8.2 by axis. Each of three sites of C had its own search through the charges. The numbers here are for the site C2, on which the defect costs least in r²SCAN, to within 0.05 eV, at a charge of −1.", "VASP then relaxed the perfect cell and three of the defect's structures in DD-RSH-CAM, on the same lattice. The perfect cell's atoms hardly moved. The valence-band top is the perfect cell's highest level, moved by r²SCAN's step from its k-point to the true top. The gap of 4.03 eV is DD-RSH-CAM's by our DFT code on r²SCAN's structure, less the 0.01 eV by which relaxing narrowed it at the cell's k-point. DD-RSH-CAM's share of exact exchange falls from 100% at short range to 15% at long range, which is the inverse of the crystal's electronic permittivity, and is half way between at 0.3 Å.", "With r²SCAN, VASP also relaxed the states that are stable or nearly so in a larger supercell, of 315 atoms whose images lie 13.3 Å apart, and corrected them likewise. That changed their energies by −0.01 eV at +1, +0.05 eV at 0 and −0.07 eV at −1. DD-RSH-CAM wasn't run in that cell, and its energies at those charges are given the same changes.", "As the Fermi level rises through the gap, the defect's charge goes from +1 to −1. (+1/−1) lies 2.82 eV above the valence-band top and 1.21 eV below the conduction-band bottom. It takes more than one electron at once (negative U), and there the charge 0 lies 0.44 eV higher.", "Counting from the valence-band top, the study from r²SCAN's energies, in HSE06's gap of 3.8 eV, has (+1/−1) at 2.72 eV. That puts (+1/−1) 1.08 eV below HSE06's conduction-band bottom.", "At a charge of +1, it has 4 B at 1.39 to 1.62 Å, where C had 4 B at 1.44 to 1.61 Å. At a charge of −1, it has 3 B at 1.42 Å, where C had 4 B at 1.44 to 1.61 Å, and lies 0.6 Å off the site.", "The defect's own relaxation in DD-RSH-CAM gained 0.00 eV at +1, 0.01 eV at 0 and 0.01 eV at −1.", "The following capture's numbers are only for information, and aren't settled, since one of its two states isn't counted as stable. At a charge of −1 the defect can capture a hole from the valence-band top, which frees 2.37 eV. The atoms then move, by 4.2 amu^½ Å in mass-weighted distance, and give 0.51 eV to phonons, so the emission peaks at 1.86 eV. Of that relaxation, 0.04 eV is the correction for the cell's size, mostly for the ions' polarisation beyond it. The motion and its forces are only those within the cell. By the forces that set off that motion, the phonons' mean energy is 92 meV, and so the Huang–Rhys factor is 5.6. That makes the band 0.51 eV wide at half its height in the cold, and 0.53 eV at 300 K. The two states' parabolas cross 1.7 eV up, which is the classical barrier to capture without light. Any error in DD-RSH-CAM's gap passes into these energies. This capture is at the level (0/−1), 2.37 eV above the valence-band top and 1.66 eV below the conduction-band bottom. That isn't among the levels above, since the state at a charge of 0 misses being stable by 0.44 eV where it comes nearest. In that state, with one unpaired electron and 54% of the atoms' spin on one B, it has 4 B at 1.47 to 1.59 Å, where C had 4 B at 1.44 to 1.61 Å.", "The levels on the other sites are only for information, and are from r²SCAN's energies in the first supercell, counted from HSE06's valence-band top. On C3 it costs 0.15 eV less in mid-gap, and has (+1/0) at 2.92 eV; (0/−1) at 3.06 eV. On C1 it costs 1.84 eV more in mid-gap, and has (+1/−1) at 2.29 eV; (−1/−2) at 2.96 eV; (−2/−3) at 3.50 eV."]}, "run_times": {"this_property": ["Our DFT code, r²SCAN DFPT permittivity and Born charges with their ground state (15 atoms, 80 k-points, 80-point k-mesh for the density and further k-points of its own for the field's response): 8 s on 16 vCPUs (AMD EPYC).", "Our DFT code, RPA@r²SCAN dielectric matrix at one q-point with its ground state (15 atoms, 4 k-points, 972 empty bands, 150 eV screening cutoff): 7 s on 16 vCPUs (AMD EPYC).", "Our DFT code, DD-RSH-CAM single point (15 atoms, 60 k-points): 17 s on 16 vCPUs (AMD EPYC).", "Our DFT code, DD-RSH-CAM's screened stand-in single point with band energies (15 atoms, 60 k-points, bands at 4 k-points): 29 s on 16 vCPUs (AMD EPYC).", "Our DFT code, r²SCAN single point (15 atoms, 80 k-points): 5 s on 4 vCPUs (AMD EPYC).", "Our DFT code, HSE06 single point with band energies (15 atoms, 60 k-points, bands at 4 k-points): 23 s on 16 vCPUs (AMD EPYC).", "Our DFT code, r²SCAN single point with band energies (15 atoms, 180 k-points, bands at 4 k-points): 7 s on 4 vCPUs (AMD EPYC).", "Our DFT code, r²SCAN DFPT Γ-point phonons, permittivity and Born charges with their ground state (15 atoms, 80 k-points, 80-point k-mesh for the density and further k-points of its own for the field's response): 17 s on 16 vCPUs (AMD EPYC).", "pydefect, finite-size charge corrections, 52 runs: 2 to 4 s each on 4 vCPUs, summing to 2.3 min.", "Its runs, timed or not, include those on the perfect crystal, and the semilocal search for the defect's structures."]}}